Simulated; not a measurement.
{"material": "amorphous Mg₀.₇Y₀.₃O₀.₈₄N₀.₂₁ on 4H-SiC", "family": "amorphous insulators on GaN and silicon carbide", "design": {"channel": "4H-SiC", "host": "Mg", "guest": "Y", "share": 0.3, "nitrogen": 0.2}, "what": "band alignment of amorphous Mg₀.₇Y₀.₃O₀.₈₄N₀.₂₁ on 4H-SiC(0001)", "method": "The line-up is the mean of 10 stacks in r²SCAN, and the insulator's edges are the median of 6 vibrating cells in dielectric-dependent PBE0. All were quenched with the learned potential PET-MAD. The channel's edges are HSE06's, with spin–orbit coupling. The code is our DFT code, but for the channel's lattice and spin–orbit shift and the permittivity, which are VASP's. The interfaces are abrupt, with no interlayer. A stack has a gap if r²SCAN gives it over 0.3 eV at its one k-point. The others are averaged in, and the barriers are unsound if they are the majority. The optical permittivity is from r²SCAN in VASP.", "check_against_measurements": {"summary": "Barriers for holes were compared with 18 photoemission values from three groups, mostly of simple oxides on GaN. A change of insulator within one group's values was 0.63 eV off, against 1.03 eV for predicting no change, but among the metal oxides alone it was hardly better than predicting no change. Barriers for electrons failed the same check (1.6 eV off, no better than no change), and oxynitrides, the interface's own dipole and the other properties are unchecked.", "properties": {"barrier for holes": {"bar": "missed, with an error in a change of 0.63 eV, where 0.5 was allowed and predicting no change gives 1.03", "least_change_taken_as_resolved": "0.65 eV"}}, "failed": {"barrier for electrons": "an error in a change of 1.63 eV, against a bar of 0.50 and 1.60 for predicting no change"}}, "known_limit": "Against 12 measured cases on GaN and SiC, ten of this method's conduction edges were within about 0.8 eV, as often high as low. MgO's was about 3 eV too low, and that of an oxide of Al and Ti 1.5 eV too high. So a change in the barrier for electrons between insulators was no better than predicting none.", "caveats": ["By our own rule, a cell is partly crystallised if its cations' strongest Bragg peak is over half a perfect crystal's. Glassy ones have 0.15 to 0.4 of it, and some lie between.", "The hybrid's gaps of these glasses can miss those of real films by about 2 eV either way. Silica's is 9.9 eV against a measured 8.9 (Afanas'ev and Stesmans, 2000), and MgO's barriers on GaN are 2.3 eV for holes and 0.1 for electrons, against a measured 1.2 and 2.8 (Supardan and colleagues, 2019)."], "why_null": "On GaN, this method put the conduction edge about 3 eV too low for MgO, and 1.5 eV too high for an oxide of Al and Ti, so it gives no barrier for electrons for insulators like those.", "percent_of_stacks_with_a_gap": 100.0, "channel_gap_ev": 3.137, "values": {"electron_barrier_ev": null, "hole_barrier_ev": 1.221, "insulator_gap_ev": 4.02, "density_g_cm3": 3.707, "optical_permittivity": 3.744}, "standard_errors_of_sampling": {"electron_barrier_ev": null, "hole_barrier_ev": 0.137, "insulator_gap_ev": 0.085, "density_g_cm3": 0.036, "optical_permittivity": 0.029}, "partly_crystallised_but_counted_with_the_rest": {"stacks": "0 of 10", "cells_of_the_glass": "0 of 6"}, "definitions": "The barrier for holes is the channel's valence edge less the insulator's, and that for electrons is the insulator's conduction edge less the channel's. By our own rule, the glass's valence edge passes over one filled level for every 20 anions, which in oxides usually puts it 0.2 to 0.7 eV under the highest, and with nitrogen can put it further. Its conduction edge passes over up to as many empty levels that are spread over fewer than ten atoms.", "run_times": ["r²SCAN and HSE06 on the channel's crystal in our DFT code (8 atoms): 8 s on 16 vCPUs (Intel Xeon).", "melt, quench and vibrations of the glass with PET-MAD, 6 runs (123 atoms): 876 to 2,279 s each on 4 vCPUs (AMD EPYC, Intel Xeon).", "r²SCAN relaxation of the glass in our DFT code, 6 runs (123 atoms): 94 to 448 s each on 16 vCPUs (AMD EPYC, Intel Xeon).", "levels of the glass in our DFT code, once with HSE06 and twice with dielectric-dependent PBE0, 6 runs (123 atoms): 321 to 802 s each on 16 vCPUs (AMD EPYC, Intel Xeon).", "melt and quench of the insulator on the channel with PET-MAD, 10 runs (295 atoms): 813 to 1,459 s each on 16 vCPUs (AMD EPYC, Intel Xeon).", "r²SCAN relaxation of the stack in our DFT code, 10 runs (391 atoms): 237 to 589 s each on 16 vCPUs (AMD EPYC, Intel Xeon)."]}